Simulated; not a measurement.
{"formula": "Ag3BiTe4", "space_group": "C2/m", "property": "relaxed structure and formation energy", "method": {"name": "r²SCAN+rVV10", "program": "dft", "known_error": "On compounds with a large volume per atom in our tests, it missed measured formation enthalpies by 0.06 eV per atom and volumes by 1.7% on average. Its competing phases and elements may have used one too. Put on one zero, their energies agreed within 0.13 meV per atom in nine of ten, but about one magnetic run in fifty ended in another state."}, "notes": ["A learned potential took the relaxation's first steps, and DFT finished it. No distortion of lower symmetry was looked for, except any that an order of spins or orbitals brings, so the crystal may be unstable against one.", "The values with spin–orbit coupling rest on a further run, with no atom moved. All the others leave it out. In our tests on four compounds of Pb, formation energies lay 0.12 eV per atom below measured enthalpies on average without the coupling, and 0.03 below with it.", "The hull is built from a list of measured and predicted phases of these elements, in the same method. Most of those were relaxed by a learned potential and then loosely by DFT, which in a few left the potential's cell as it was.", "In our tests the cohesive energies of 22 transition metals missed by 0.4 eV per atom on average, and a compound carries its elements' errors in proportion.", "Without spin–orbit coupling, which lowers free atoms of Tl, Pb, Bi and Po, the cohesive energy is too high.", "The states at the Fermi level are averaged over about 0.1 eV.", "A label such as Ag1 counts that element's sites, in the structure's order.", "The formation energy is relative to fcc Ag, rhombohedral Bi and trigonal Te.", "Our list of phases has no other structure of this formula, so none was compared."], "values": {"formation_energy_eV_per_atom": -0.087, "energy_above_hull_meV_per_atom": 42, "cohesive_energy_eV_per_atom": 2.85, "band_gap_eV": 0.0, "states_at_fermi_level_per_eV_per_atom": 0.38, "unenhanced_sommerfeld_coefficient_mJ_per_K2_per_mol_of_atoms": 0.89, "density_g_per_cm3": 7.96, "volume_Å3_per_atom": 27.18, "magnetic_order": "none", "formation_energy_with_spin_orbit_eV_per_atom": -0.065, "band_gap_with_spin_orbit_eV": 0.0, "states_at_fermi_level_with_spin_orbit_per_eV_per_atom": 0.39, "dimensions_of_bonding": 3, "is_polar": false, "nearest_neighbours_Å": {"Ag–Te": 2.76, "Bi–Te": 3.08}, "neighbours": {"Ag1": "6 Te (2 at 2.85 and 4 at 2.97 Å) [AgTe₆ octahedron, angles 84 to 96°]", "Ag2": "6 Te (2 at 2.76, 2 at 2.94 and 2 at 3.36 Å) [AgTe₆ octahedron, uneven bonds, angles 86 to 94°]", "Bi": "6 Te (2 at 3.08 and 4 at 3.12 Å) [BiTe₆ octahedron, angles 85 to 95°]", "Te1": "4 Ag (2 at 2.94 and 2 at 2.97 Å) and 2 Bi at 3.12 Å", "Te2": "5 Ag (2 at 2.76, 1 at 2.85 and 2 at 3.36 Å) and 1 Bi at 3.08 Å"}, "lowest_mixture_of_other_formulas": [{"formula": "Ag2Te", "space_group": "P2_1/c", "share_of_atoms": 0.562, "formation_energy_eV_per_atom": -0.081, "structure_is_from": "the Materials Project"}, {"formula": "Bi2Te3", "space_group": "R-3m", "share_of_atoms": 0.312, "formation_energy_eV_per_atom": -0.268, "structure_is_from": "the Materials Project"}, {"formula": "Te", "share_of_atoms": 0.125}], "energy_above_that_mixture_meV_per_atom": 42}, "structure": {"cell": {"a": 11.751, "b": 8.453, "c": 4.378, "beta": 89.91}, "sites": [["Ag", "2a", 0, 0, 0], ["Ag", "4f", 0.25, 0.25, 0.5], ["Bi", "2b", 0, 0.5, 0], ["Te", "4h", 0, 0.2375, 0.5], ["Te", "4i", 0.24, 0, 0.9053]], "relaxed_in": "r²SCAN+rVV10", "before_relaxation": {"source": "a calculated one from the Alexandria database", "space_group": "C2/m", "cell": {"a": 11.825, "b": 8.564, "c": 4.491, "beta": 90.14}, "sites": [["Ag", "2a", 0, 0, 0], ["Ag", "4f", 0.25, 0.25, 0.5], ["Bi", "2b", 0, 0.5, 0], ["Te", "4h", 0, 0.2399, 0.5], ["Te", "4i", 0.2384, 0, 0.8881]]}}, "notes_on_the_results": {"notes": ["Through its 6 Te, Ag1 shares edges with 10 Ag and 2 Bi, and corners with 6 Bi. Through its 6 Te, Ag2 shares edges with 8 Ag and 4 Bi, and corners with 6 Ag (Ag–Te–Ag 168 to 176°). Through its 6 Te, Bi shares edges with 10 Ag and 2 Bi, and corners with 6 Ag.", "The relaxed crystal is itself among the listed phases, one from Alexandria.", "No lower state came from starting with parallel spins."]}, "run_times": {"relaxation_and_ground_state": ["The learned potential PET-MAD, first guess at the structure, which DFT may not use (8 atoms): 13 s on 4 vCPUs (AMD EPYC).", "r²SCAN+rVV10 single point, 5 runs (8 atoms): from 7 s (45 k-points, spin-polarised) to 20 s (144 k-points, spin-polarised, light settings) on 4 vCPUs, summing to 66 s.", "r²SCAN+rVV10 relaxation (8 atoms, 175 k-points, 6 steps): 45 s on 4 vCPUs (Intel Xeon Platinum 8488C).", "r²SCAN+rVV10 single point with band energies (8 atoms, 224 k-points, bands at 268 k-points): 3 s on one H100 GPU.", "r²SCAN+rVV10 single point with density of states (8 atoms, 96 k-points, 768-point k-mesh for the density of states): 18 s on 4 vCPUs (AMD EPYC 9R45).", "r²SCAN+rVV10+SOC single point with density of states (8 atoms, 96 k-points, 768-point k-mesh for the density of states): 4 s on one H100 GPU.", "Together these used 9.5 vCPU-minutes and 7 s of an H100."]}}